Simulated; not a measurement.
{"formula": "Sr3SiO", "space_group": "Pnma", "property": "core-level shift in X-ray photoemission", "of": {"line": "O 1s", "reference": "IrO₂, in space group 136"}, "method": {"name": "r²SCAN without spin–orbit coupling, with a core electron taken out of one atom in a supercell of 40 atoms, and the valence electrons relaxed (ΔSCF). Our own script subtracts the reference crystal's result", "program": "VASP 6.6.1, with our DFT code and pydefect 0.10.1 for a charged supercell's images", "known_error": "In our tests on 16 lines of oxides with a gap, 11 shifts were 0.4 to 1.5 eV above the measured ones, by 1.1 on average, and the others, which were Ti's and those of the narrow-gap Bi₂O₂Se, were up to 0.8 below them."}, "notes": ["The hole leaves the supercell charged. The screening part includes a correction of +0.18 eV for its periodic images, with the electrons' permittivity of 11.3 to 11.5 that our DFT code gives in r²SCAN.", "Counted from the valence band's top, as the known error's measurements of such crystals are too, a shift tells as much of that top as of the atom's charge. Counted from the Fermi level, as most spectra are, the line would lie higher by up to that top's real distance from the conduction band. The top is r²SCAN's, whose error differs between kinds of state, so a small shift between two crystals with unlike tops may be the functional's.", "A positive shift is a higher binding energy than the reference's. The initial-state part is from the level's depth in the ground state, and the screening part is positive where the hole is screened less well than in the reference. Satellites, vibrations and surfaces are left out.", "The level's depth is from the crystal's own cell, and the screening part from two runs of the supercell with the same settings, with the hole and without. There the hole's atom is a species of its own, and the others may have softer PAW files.", "The reference was calculated at its measured structure."], "caution": "The crystal's structure or ground state is in some doubt; see the notes after the results.", "values": {"binding_energy_from_the_valence_band_top_eV": 529.87, "binding_energy_shift_eV": -0.13, "initial_state_part_eV": -1.12, "screening_part_eV": 0.99, "counted_from": "the valence band's top", "reference_counted_from": "the Fermi level"}, "structure": {"cell": {"a": 7.099, "b": 10.044, "c": 7.103}, "sites": [["Sr", "4c", 0.0069, 0.25, 0.0559], ["Sr", "8d", 0.2235, 0.0289, 0.7233], ["Si", "4c", 0.4811, 0.25, -0.004], ["O", "4a", 0, 0, 0]], "relaxed_in": "r²SCAN+rVV10", "starting_structure": "a measured one from the Crystallography Open Database"}, "ground_state": {"method": "r²SCAN+rVV10", "program": "our DFT code", "energy_above_hull_meV_per_atom": 0, "magnetic_order": "none"}, "notes_on_the_results": {"notes": ["The remaining notes are on the crystal's structure and ground state.", "In r²SCAN+rVV10, a gap as narrow as this crystal's is often half the real one, or less."]}, "run_times": {"this_property": ["Our DFT code, r²SCAN DFPT permittivity and Born charges with their ground state (20 atoms, 72 k-points, 1,440-point k-mesh for the field's response in a reduced basis): 15 min on 16 vCPUs (AMD EPYC).", "pydefect, image-charge correction: 2 s on 4 vCPUs (AMD EPYC).", "Its runs, timed or not, include those on its reference."]}}